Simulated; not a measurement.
{"formula": "Mg2Al4Si5O18", "space_group": "Cccm", "property": "point defect", "of": {"defect": "Ti on Al's site", "site": ["Al", "8l", 0.1916, 0.0508, 0]}, "method": {"name": "r²SCAN supercell at one k-point, searched from several starting structures in PBEsol, corrected for its size, and set against HSE06's band edges", "program": "VASP 6.6.1, with our DFT code for the band edges and the permittivity, and pydefect 0.10.1 for the correction", "known_error": "Twenty donors' levels were 0.15 eV from measured ones on average, but the seven deeper than 0.1 eV were 0.4 off and the worst 1.4; formation energies were 0.5 eV off for Schottky and Frenkel pairs, nearly all in halides, and a like calculation of neutral oxygen vacancies was 0.8 eV off."}, "notes": ["Only the nearest neighbours are listed, so longer bonds may be left out.", "The remaining notes are on the crystal's structure and ground state.", "The gap in r²SCAN is typically 20 to 30% too narrow, by our tests."], "caution": "Some of these results are doubtful; see the notes after them.", "values": {"stable_charges": null, "transition_levels": null, "formation_energy_with_fermi_level_at_valence_band_top_eV": null, "formation_energy_with_fermi_level_in_mid_gap_eV": null}, "structure": {"cell": {"a": 9.721, "b": 17.09, "c": 9.37}, "sites": [["Mg", "8h", 0, 0.1624, 0.25], ["Al", "8k", 0.25, 0.25, 0.25], ["Al", "8l", 0.1916, 0.0508, 0], ["Si", "4a", 0, 0, 0.25], ["Si", "8l", 0.0781, 0.3071, 0], ["Si", "8l", 0.2381, 0.6355, 0], ["O", "8l", 0.0797, 0.6648, 0], ["O", "8l", 0.1851, 0.3774, 0], ["O", "8l", 0.2499, 0.5435, 0], ["O", "16m", 0.0836, 0.0625, 0.1511], ["O", "16m", 0.1028, 0.2524, 0.1413], ["O", "16m", 0.189, 0.1737, 0.3584]], "relaxed_in": "r²SCAN", "starting_structure": "a calculated one from the Materials Project"}, "ground_state": {"method": "r²SCAN", "program": "our DFT code", "energy_above_hull_meV_per_atom": 0, "magnetic_order": "none"}, "notes_on_the_results": {"notes": ["Charges from +1 to −3 were calculated, in a supercell of 116 atoms whose images lie 9.7 Å apart. There, at one mean-value k-point, away from Γ, VASP relaxed 22 defect structures with PBEsol, and then, with r²SCAN, the best at each charge that the defect held. A relaxation stops, often at its first step in the second functional, once it is predicted to gain under 4 meV more in the first or 8 meV in the second, and that gain is counted. One that runs out of steps may have up to 50 meV left. The size correction (after Kumagai and Oba) uses a static permittivity of 4.4 to 5.0 by axis. Of two sites it is on the one that is lowest at a charge of +1, by 0.48 eV in PBEsol. Its other charges were started only there, and on another site its levels may differ.", "The band edges are HSE06's, by our DFT code, 6.7 eV apart. Aligned by the mean electrostatic potential, HSE06's valence-band top lies 0.87 eV below r²SCAN's, and its conduction-band bottom 0.23 eV above r²SCAN's, whose gap is 5.63 eV with the supercell's settings. Unless it is said below, a deep level stays put while those edges move, so its depth changes by that edge's shift.", "The defect's levels aren't settled, since at a charge of −1, −2 and −3 a run didn't finish or didn't settle.", "The study goes on without counting those runs of the defect, so none of the numbers below is settled. As the Fermi level rises through the gap, the defect's charge goes from +1 to 0, then −2. (+1/0) lies 4.64 eV above the valence-band top and 2.09 eV below the conduction-band bottom. (0/−2) lies 6.65 eV above the valence-band top and 0.07 eV below the conduction-band bottom. It takes more than one electron at once (negative U), and there the charge −1 lies 0.29 eV higher. A missing state could only deepen the donor level.", "At a charge of +1, it has 4 O at 1.77 to 1.84 Å, where Al had 4 O at 1.71 to 1.77 Å. At a charge of 0, with one unpaired electron and 98% of the atoms' spin on one Ti, it has 4 O at 1.86 to 1.95 Å, where Al had 4 O at 1.71 to 1.77 Å. At a charge of −2, with one unpaired electron and 93% of the atoms' spin on one Ti, it has 4 O at 1.93 to 2.10 Å, where Al had 4 O at 1.71 to 1.77 Å, and lies 0.6 Å off the site, and one O atom has moved 1.5 Å off its site.", "Formation energy, not settled: 0.23 eV with the Fermi level in mid-gap (−3.13 eV at the valence-band top and 1.36 eV at the conduction-band bottom), under the conditions of growth that favour the defect most, with chemical potentials, counted from the elements at 0 K, of −1.32 eV for Ti and −1.71 eV for Al, in equilibrium with solid SiO₂ from the Materials Project, solid MgSiO₃ from the Materials Project and solid Ti₂O₃ from the Materials Project. Where the energy is below zero, the defect would form until it had moved the Fermi level.", "At a charge of 0 the defect can capture a hole from the valence-band top, which frees 4.64 eV. Its luminescence isn't settled, since its levels aren't, so these numbers are only for information. The atoms then move, by 3.5 amu^½ Å in mass-weighted distance, and give 1.53 eV to phonons, so the emission peaks at 3.10 eV. Of that relaxation, 0.28 eV is the correction for the cell's size, mostly for the ions' polarisation beyond it. The motion and its forces are only those within the cell. By the forces that set off that motion, the phonons' mean energy is 92 meV, and so the Huang–Rhys factor is 17. That makes the band 0.89 eV wide at half its height in the cold, and 0.91 eV at 300 K. The two states' parabolas cross 1.6 eV up, which is the classical barrier to capture without light. Any error in HSE06's gap passes into these energies.", "At a charge of −1, −2 and −3 at least one starting structure didn't settle, or rearranged the whole cell, and is left out. Where Ti has a partly filled d or f shell, its levels are less sure, since r²SCAN misplaces such a shell. That near the conduction-band bottom, and at so high a charge, (0/−2) may not lie in the gap at all, given the error of the correction for the cell's size.", "The remaining notes are on the crystal's structure and ground state.", "Learned potentials relaxed some other structures of this formula and put them higher, and DFT didn't calculate them, so one may still be lower."]}, "run_times": {"this_property": ["Our DFT code, r²SCAN single point (58 atoms, 16 k-points): 33 s on 4 vCPUs (AMD EPYC).", "Our DFT code, HSE06 single point with band energies (58 atoms, 8 k-points, bands at 1 k-point): 2.2 min on 32 vCPUs (AMD EPYC).", "Our DFT code, r²SCAN single point with band energies (58 atoms, 3×3×3 k-mesh, bands at 4 k-points): 15 s on 16 vCPUs (AMD EPYC).", "Our DFT code, r²SCAN DFPT Γ-point phonons, permittivity and Born charges with their ground state (58 atoms, 16 k-points, further k-points of its own for the field's response): 4.8 min on 16 vCPUs (AMD EPYC).", "pydefect, finite-size charge corrections, 19 runs: 2 to 4 s each on 4 vCPUs (AMD EPYC), summing to 50 s.", "Its runs, timed or not, include those on the perfect crystal, and any on an element, but not those behind its hull of competing phases."]}}